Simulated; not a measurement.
{"formula": "HfTiZn6", "space_group": "P4/mmm", "property": "electric field gradients and quadrupole couplings", "method": {"name": "r²SCAN", "program": "dft", "known_error": "In our tests on 74 crystals, none a known magnet or with a U, 83 quadrupole couplings lay typically 10% from the measured ones, but small ones can be far off, and in four salts with nearly degenerate d orbitals Fe's Mössbauer splittings were mostly 1.6 to 3 times too large."}, "notes": ["The gradients are for atoms at rest. Vzz is the tensor's principal value of largest size. A coupling is the size of eQVzz/h, for the isotope's tabulated quadrupole moment Q (Stone, IAEA, INDC(NDS)-0833, 2021). A site's number counts its element's sites in the structure's order.", "Spin–orbit coupling is left out, which can move the gradients at and beside Hf. In our tests it moved some heavy elements' by next to nothing, and Bi's in Bi₂Se₃ by over half.", "The gradients are those of the magnetic state, whose order, uneven filling of the orbitals or slight distortion can give a site a gradient or an asymmetry that the structure's symmetry forbids. Where it makes a site's atoms differ, the largest is given. An NQR line leaves out the hyperfine field of that order, which would split it.", "The remaining notes are on the crystal's structure and ground state.", "r²SCAN can give a metal moments that are too large, or that the real one lacks, and can choose the wrong order."], "caution": "Some of these results are doubtful; see the notes after them.", "values": {"sites": {"Hf": {"Vzz_1e21_V_per_m2": 3.2, "asymmetry": 0.0, "isotope": "177Hf", "quadrupole_coupling_size_MHz": 260, "highest_NQR_line_MHz": 55.8}, "Ti": {"Vzz_1e21_V_per_m2": -0.77, "asymmetry": 0.0, "isotope": "49Ti", "quadrupole_coupling_size_MHz": 4.59, "highest_NQR_line_MHz": 0.983}, "Zn1": {"Vzz_1e21_V_per_m2": 5.35, "asymmetry": 0.0, "Vzz_axis": "along c", "isotope": "67Zn", "quadrupole_coupling_size_MHz": 15.8, "highest_NQR_line_MHz": 4.73}, "Zn2": {"Vzz_1e21_V_per_m2": 4.81, "asymmetry": 0.0, "Vzz_axis": "along c", "isotope": "67Zn", "quadrupole_coupling_size_MHz": 14.2, "highest_NQR_line_MHz": 4.26}, "Zn3": {"Vzz_1e21_V_per_m2": 4.21, "asymmetry": 0.15, "Vzz_axis": "at right angles to c", "isotope": "67Zn", "quadrupole_coupling_size_MHz": 12.4, "highest_NQR_line_MHz": 3.7}}}, "structure": {"cell": {"a": 3.959, "c": 7.809}, "sites": [["Hf", "1a", 0, 0, 0], ["Ti", "1b", 0, 0, 0.5], ["Zn", "1c", 0.5, 0.5, 0], ["Zn", "1d", 0.5, 0.5, 0.5], ["Zn", "4i", 0, 0.5, 0.2587]], "relaxed_in": "r²SCAN", "starting_structure": "a calculated one from the Alexandria database"}, "ground_state": {"method": "r²SCAN", "program": "dft", "energy_above_hull_meV_per_atom": 27, "magnetic_order": "antiferromagnetic"}, "notes_on_the_results": {"notes": ["At Hf and Ti, a coarser mesh of k-points may change the gradient by up to a quarter, or by 0.04 × 10²¹ V/m² where it is small."]}, "run_times": {"this_property": ["r²SCAN single point with electric field gradients, 2 runs (16 atoms, spin-polarised): 55 s (392 k-points) and 1.7 min (768 k-points) on 16 vCPUs."]}}